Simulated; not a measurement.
{"material": "amorphous Si₄₈Ge₂₀Al₁₇Ca₁₅ oxide", "family": "silicate glasses and oxynitrides", "design": {"base": "Si", "second": "Al", "second_percent": 17, "third": "Ca", "third_percent": 15, "fourth": "Ge", "fourth_percent": 20, "nitrogen": 0}, "nominal_atomic_percent": {"Al": 6.15, "Ca": 5.42, "Ge": 7.23, "O": 63.83, "Si": 17.36}, "method": "One cell of this glass, which learned potentials quenched from the melt and DFT then relaxed. One cell's values scatter about the glass's. Springs kept the hot anions from pairing. So fast a quench leaves more disorder than a real glass has, and the composition may really crystallise or unmix. VASP then calculated the cells in r²SCAN+rVV10 at one k-point, without spin. A cell counts as relaxed if no force is over 0.15 eV/Å. A learned potential proposes how the ions follow a strain or a field, and directions in which it slides are pinned. That can leave one cell's modulus a fifth too high. The moduli are Voigt's averages, an upper bound. Neighbours are counted within 1.32 times the cation's usual distance to its three nearest anions, and their means are over the cations. The mean bond length averages each kind of bond's median. The formation energy is from the elements' crystals and molecules, whose runs had their own cutoff and k-meshes, with no correction. The electrons' responses are plain r²SCAN's. The spectrum is of independent electrons on a finer mesh, with the empty bands raised by HSE06's shift. Tauc's line is fitted where α is 30,000 to 200,000 per cm, and no gap is given where it ends well below the cells' lowest transitions. The index is at 633 nm, from ε∞ in a finite field, with that spectrum's dispersion.", "check_against_measurements": {"summary": "Against measurements on dense films and bulk glasses of oxides and oxynitrides, this method's mean error, and its root-mean-square error in a change, were: density 1% low and 5% (45 cases); Young's modulus 18% low and 21% (29 cases); index 1% high and 3% (34 cases); dielectric constant κ 3% low and 37% (76 cases); Tauc gap 13% low and 23% (31 cases, and 1 with no value). Over amorphous materials of all sorts, they were 1% high and 2% for 50 bond lengths, and 1% high and 13% for 53 coordination numbers. No formation energy or thermal conductivity was compared.", "properties": {"density": {"bar": "met", "least_change_taken_as_resolved": "12%"}, "Young's modulus": {"bar": "missed, with an error in a change of 21% (23% among films), against a bar of 11% and 64% for predicting no change", "least_change_taken_as_resolved": "26%"}, "refractive index": {"bar": "missed, with an error in a change of 4.1% among films, against a bar of 3.5% and 19% for predicting no change", "least_change_taken_as_resolved": "7%"}, "dielectric constant κ": {"bar": "missed, with an error in a change of 37% (45% among films), against a bar of 15% and 90% for predicting no change", "least_change_taken_as_resolved": "45%"}, "Tauc gap": {"bar": "missed, with an error in a change of 23%, against a bar of 9% and 39% for predicting no change", "least_change_taken_as_resolved": "26%"}, "mean bond length": {"bar": "missed, with an error in a change of 2.7% among films, against a bar of 2% and 22% for predicting no change", "least_change_taken_as_resolved": "4%"}, "mean coordination number": {"bar": "missed, with an error in a change of 13% (15% among films), against a bar of 10% and 69% for predicting no change", "least_change_taken_as_resolved": "17%"}}}, "atoms_in_the_cell": {"Al": 6, "Ca": 6, "Ge": 7, "O": 63, "Si": 17}, "density_g_per_cm3": 2.872, "youngs_modulus_gpa": 68.129, "mean_coordination": 4.5, "mean_bond_length_angstrom": 1.869, "formation_energy_ev_per_atom": -2.809, "bulk_modulus_gpa": 45.657, "shear_modulus_gpa": 27.223, "failures": [], "structure_from_the_learned_potential": {"cubic_cell_side_angstrom": 11.175, "positions_angstrom": {"Al": [[0.651, 2.225, 2.794], [4.688, 6.517, 2.274], [7.776, 1.26, 3.406], [9.583, 8.836, 5.224], [6.003, 10.62, 9.528], [3.266, 10.89, 8.18]], "Ca": [[8.874, 0.713, 7.122], [10.811, 8.012, 8.552], [7.248, 6.29, 0.703], [7.48, 4.034, 5.483], [6.141, 9.424, 1.392], [0.663, 10.886, 0.289]], "Ge": [[0.987, 7.076, 5.822], [9.258, 9.07, 10.824], [8.956, 4.274, 2.546], [7.502, 6.45, 8.522], [1.177, 2.133, 6.297], [4.318, 2.389, 6.924], [4.129, 1.111, 0.06]], "O": [[7.867, 0.15, 2.066], [4.515, 5.789, 3.984], [4.938, 7.379, 0.589], [2.472, 1.624, 11.029], [1.292, 3.641, 9.907], [3.04, 4.041, 0.777], [8.603, 9.587, 6.477], [2.802, 9.841, 3.202], [4.435, 0.268, 9.728], [4.364, 0.708, 7.21], [9.475, 10.827, 0.046], [2.718, 2.977, 6.464], [4.353, 3.035, 2.859], [9.079, 6.431, 9.15], [8.708, 9.083, 9.124], [3.566, 9.265, 7.598], [10.47, 10.043, 4.34], [0.644, 2.938, 1.198], [3.8, 7.204, 9.197], [1.754, 0.709, 7.409], [8.784, 4.501, 0.768], [5.139, 3.249, 8.235], [6.1, 1.154, 3.707], [7.581, 2.532, 7.393], [5.179, 2.856, 5.424], [8.034, 5.667, 3.074], [6.304, 7.458, 2.668], [7.275, 3.688, 9.871], [6.846, 0.053, 10.922], [7.009, 5.016, 7.598], [10.641, 4.442, 2.984], [8.561, 8.038, 4.084], [9.638, 4.204, 5.365], [5.379, 5.016, 1.474], [5.592, 9.035, 10.033], [0.182, 3.038, 7.489], [3.591, 0.989, 4.139], [5.126, 2.503, 0.399], [0.865, 5.483, 5.16], [4.131, 0.064, 1.513], [0.09, 1.293, 9.441], [10.596, 7.722, 6.182], [4.283, 6.759, 6.629], [3.182, 7.41, 2.45], [4.453, 8.32, 4.603], [8.046, 8.395, 0.643], [1.798, 7.233, 7.416], [6.932, 10.613, 8.073], [1.801, 8.07, 4.7], [8.661, 0.77, 4.839], [0.873, 3.015, 4.491], [1.861, 10.517, 9.4], [6.596, 6.614, 5.162], [1.708, 0.849, 2.35], [6.963, 7.858, 7.609], [11.055, 1.034, 5.723], [10.946, 8.747, 10.755], [7.995, 3.006, 3.19], [9.865, 3.476, 9.654], [10.703, 10.361, 7.955], [8.582, 2.028, 0.296], [10.404, 1.269, 3.062], [6.273, 6.453, 9.819]], "Si": [[4.521, 3.681, 1.389], [4.842, 2.038, 4.038], [3.058, 8.339, 3.725], [8.648, 3.423, 10.694], [0.701, 0.05, 8.504], [6.757, 3.537, 8.312], [0.091, 2.911, 9.096], [7.769, 9.245, 7.797], [7.407, 7.018, 3.786], [11.01, 4.36, 4.625], [3.404, 7.675, 7.677], [5.057, 7.522, 10.173], [3.073, 0.174, 2.837], [8.177, 0.499, 0.541], [10.221, 0.434, 4.436], [4.93, 6.824, 5.13], [1.85, 3.129, 0.172]]}}, "structure_relaxed_by_dft": {"cubic_cell_side_angstrom": 11.148, "positions_angstrom": {"Al": [[0.625, 2.239, 2.772], [4.672, 6.514, 2.27], [7.74, 1.248, 3.393], [9.569, 8.822, 5.213], [5.99, 10.606, 9.508], [3.267, 10.86, 8.149]], "Ca": [[8.854, 0.707, 7.123], [10.783, 7.957, 8.533], [7.231, 6.273, 0.714], [7.46, 4.016, 5.476], [6.128, 9.41, 1.395], [0.704, 10.793, 0.283]], "Ge": [[0.983, 7.048, 5.813], [9.25, 9.034, 10.803], [8.934, 4.255, 2.55], [7.478, 6.43, 8.485], [1.187, 2.128, 6.268], [4.324, 2.368, 6.905], [4.114, 1.123, 0.059]], "O": [[7.878, 0.125, 2.067], [4.492, 5.778, 3.973], [4.932, 7.372, 0.599], [2.458, 1.635, 10.987], [1.292, 3.659, 9.862], [3.036, 4.047, 0.761], [8.59, 9.561, 6.464], [2.778, 9.829, 3.206], [4.425, 0.279, 9.7], [4.387, 0.684, 7.181], [9.477, 10.797, 0.032], [2.735, 2.973, 6.442], [4.315, 3.038, 2.85], [9.067, 6.383, 9.086], [8.682, 9.033, 9.108], [3.553, 9.231, 7.572], [10.451, 10.032, 4.338], [0.629, 2.951, 1.179], [3.781, 7.179, 9.192], [1.763, 0.694, 7.368], [8.769, 4.5, 0.772], [5.119, 3.23, 8.235], [6.052, 1.132, 3.625], [7.565, 2.516, 7.396], [5.203, 2.83, 5.404], [8.028, 5.659, 3.075], [6.288, 7.445, 2.665], [7.253, 3.693, 9.861], [6.84, 0.058, 10.9], [6.969, 4.996, 7.57], [10.626, 4.406, 2.986], [8.545, 8.038, 4.069], [9.612, 4.195, 5.359], [5.377, 5.014, 1.479], [5.574, 9.022, 10.003], [0.21, 3.065, 7.45], [3.56, 1.0, 4.148], [5.13, 2.503, 0.403], [0.884, 5.453, 5.151], [4.103, 0.074, 1.512], [0.088, 1.301, 9.382], [10.558, 7.688, 6.163], [4.272, 6.729, 6.622], [3.158, 7.398, 2.438], [4.433, 8.303, 4.599], [8.027, 8.376, 0.653], [1.789, 7.195, 7.406], [6.93, 10.597, 8.063], [1.781, 8.057, 4.693], [8.609, 0.767, 4.838], [0.882, 2.993, 4.486], [1.873, 10.501, 9.379], [6.579, 6.597, 5.153], [1.685, 0.865, 2.345], [6.927, 7.843, 7.578], [10.994, 1.048, 5.732], [10.934, 8.685, 10.731], [7.945, 2.998, 3.184], [9.837, 3.478, 9.616], [10.687, 10.299, 7.95], [8.574, 2.027, 0.301], [10.349, 1.295, 3.065], [6.266, 6.443, 9.802]], "Si": [[4.51, 3.685, 1.382], [4.821, 2.034, 4.016], [3.038, 8.328, 3.718], [8.634, 3.425, 10.671], [0.706, 0.044, 8.473], [6.733, 3.526, 8.306], [0.092, 2.921, 9.051], [7.75, 9.22, 7.778], [7.395, 7.008, 3.781], [10.992, 4.335, 4.626], [3.392, 7.642, 7.67], [5.046, 7.509, 10.155], [3.047, 0.187, 2.837], [8.182, 0.494, 0.543], [10.177, 0.449, 4.436], [4.914, 6.805, 5.124], [1.837, 3.144, 0.156]]}}, "run_times": ["melt and quench on the learned potential PET-MAD-S 1.6 (with VASP's single points, to correct its pressure), 6 runs (97 to 100 atoms): 4,490 to 6,568 s each on 4 vCPUs (AMD EPYC, Intel Xeon).", "r²SCAN+rVV10 relaxation in VASP, 6 runs (97 to 100 atoms): 379 to 1,520 s each on 16 vCPUs (AMD EPYC, Intel Xeon).", "r²SCAN response to a field in VASP, 4 runs (97 to 99 atoms): 1,284 to 2,592 s each on 16 vCPUs (AMD EPYC, Intel Xeon).", "r²SCAN response to a field in VASP (again, by damped steps, as the Born charges had missed their sum rule), 2 runs (97 atoms): 1,370 to 2,279 s each on 16 vCPUs (AMD EPYC, Intel Xeon).", "r²SCAN+rVV10 force constants in VASP, 4 runs (97 to 99 atoms): 1,025 to 1,578 s each on 16 vCPUs (AMD EPYC, Intel Xeon).", "r²SCAN+rVV10 elastic constants in VASP, 6 runs (97 to 100 atoms): 1,609 to 2,922 s each on 16 vCPUs (AMD EPYC, Intel Xeon).", "HSE06 levels in VASP, 4 runs (97 to 99 atoms): 178 to 312 s each on 16 vCPUs (AMD EPYC, Intel Xeon).", "r²SCAN optical spectrum in VASP, 4 runs (97 to 99 atoms): 532 to 893 s each on 16 vCPUs (AMD EPYC)."]}